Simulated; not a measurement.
{"formula": "CsRbOsO4", "space_group": "I-4", "property": "refractive index and optical absorption", "method": {"name": "r²SCAN+rVV10 by independent particles, moved to HSE06's gap, without excitons, local fields, phonons or spin–orbit coupling", "program": "dft", "known_error": "In our tests on 54 crystals with direct gaps over 1.2 eV, it missed the refractive index measured below the gap by 3% on average, while Abbe numbers were about a quarter too high, and absorption near the edge was often only half the measured."}, "notes": ["If p, d or f levels of Os form a band edge, spin–orbit coupling mixes them, which can brighten a weak or forbidden transition, though not one that parity forbids.", "If this gap lies between the filled and the empty d levels of Os, excitations within that shell can absorb light far below it.", "The onsets share the error of HSE06's gap. In our tests on 13 compounds of Ru, Rh or Os without moments, to which it gave under 2.3 eV, HSE06's gap was always wider than the measured one, by 0.35 eV on average.", "Coordinates of k are in the reciprocal axes of the conventional cell.", "The remaining notes are on the crystal's structure and ground state.", "The gap in r²SCAN+rVV10 is typically 20 to 30% too narrow, by our tests."], "caution": "Some of these results are doubtful; see the notes after them.", "structure": {"cell": {"a": 6.656, "c": 8.174}, "sites": [["Cs", "2a", 0, 0, 0], ["Rb", "2b", 0, 0, 0.5], ["Os", "2c", 0, 0.5, 0.25], ["O", "8g", 0.1677, 0.3077, 0.3129]], "relaxed_in": "r²SCAN+rVV10", "starting_structure": "a calculated one from the Alexandria database"}, "values": {"refractive_index_at_long_wavelengths": 1.75, "electronic_permittivity": 3.08, "refractive_index_at_589_nm": 1.81, "refractive_index_at_589_nm_by_polarisation": {"across c": 1.89, "along c": 1.64}, "birefringence_at_long_wavelengths": 0.213, "birefringence_at_589_nm": 0.248, "abbe_number": 14, "onset_of_direct_absorption_at_1_per_μm_eV": 3.06, "onset_above_band_gap_eV": 0.18, "onset_of_direct_absorption_at_10_per_μm_eV": 3.21, "direct_absorption_at_589_nm_per_μm": 0, "efficiency_of_an_ideal_solar_cell_0.5_μm_thick_by_direct_absorption_percent": 2.9}, "ground_state": {"method": "r²SCAN+rVV10", "program": "dft", "energy_above_hull_meV_per_atom": 97, "magnetic_order": "none"}, "notes_on_the_results": {"notes": ["Every transition is moved up by 1.08 eV, which makes the least direct gap 3.06 eV, as in HSE06. The band gap in HSE06 is 2.87 eV, and without phonons nothing is absorbed between the two.", "The transition across r²SCAN+rVV10's least direct gap, at a point near k = (0.05, 0.52, 0), is weak: its Kane energy 2|p|²/m is 0.02 eV, as a mean over polarisations (0.04 across c and 0.00 along c). No transition at that point up to 3.0 eV higher has a mean Kane energy of 1 eV.", "The polarisations' onsets lie close together: their spread, from where one reaches 1 per μm to where all do, is 0.03 eV.", "Up to 10 eV, the mean ε₂, smoothed by 0.1 eV, has 6 peaks, of which the lowest in energy and the most prominent are 1.2 at 3.3 eV, 4.4 at 5.2 eV, 5.4 at 6.3 eV and 6.2 at 6.9 eV.", "Sunlight (AM1.5G) offers 2.6 mA/cm² above the band gap of 2.87 eV, of which a film 500 nm thick on a mirror, with no reflection at its front, absorbs 1.2 by direct transitions. With only the radiative loss of a perfect absorber with that gap, a film's efficiency would be 2.9%.", "Spin–orbit coupling, which is left out, narrows the least direct gap by 0.13 eV, and may move the onsets by as much."]}, "run_times": {"this_property": ["HSE06 single point with band energies (7 atoms, 4×4×4 k-mesh, bands at 2 k-points): 11 s on 16 vCPUs (Intel Xeon).", "r²SCAN+rVV10 single point with independent-particle optics (7 atoms, 108 k-points, 68 bands, k·p interpolation between the k-points): 39 s on 4 vCPUs (Intel Xeon).", "r²SCAN+rVV10 single point with independent-particle optics (7 atoms, 108 k-points, 1 k-point for the optics, 18 empty bands): 26 s on 4 vCPUs (Intel Xeon).", "Together these used 7.3 vCPU-minutes."]}}